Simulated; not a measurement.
{"formula": "Ba3Ir2H12", "space_group": "P-3m1", "property": "Seebeck coefficient against doping and temperature", "of": {"carriers": "electrons"}, "method": {"name": "Boltzmann equation at a constant relaxation time, on HSE06's bands with spin–orbit coupling, as our own script fitted them to its levels and r²SCAN's", "program": "The DFT code and BoltzTraP2 26.3.1", "known_error": "In our only tests with gaps over 1 eV in r²SCAN, on three oxides and TiCoSb, whose gaps reach 2.2 eV, it fell short of all 14 measured coefficients, typically by a third. Our checks add no k-points between the lines that a note describes, so a value can occasionally be off by several times what they show, above all where many bands cross near an edge, as in a supercell."}, "notes": ["Each mass is that of one parabolic band with as many electrons and the same conductivity or Seebeck coefficient.", "The values without an axis are for grains of all orientations side by side.", "While one sign of carrier conducts, the coefficient depends on how the relaxation time changes with energy, and not on its length. The second set of values has scattering in proportion to the density of states, which in doped crystals missed measurements by more, nearly always falling short, and sometimes had the wrong sign.", "The highest power factor is sought among the dopings of 10¹⁷ to 10²¹ per cm³ that give the coefficient the carriers' own sign, and leave the Fermi level within 0.5 eV of the gap.", "Doping only moves the Fermi level in the static crystal's bands, which is crude at 10²¹ per cm³. Phonon drag and polarons are left out, and whether the crystal can be so doped or so heated isn't calculated.", "The remaining notes are on the crystal's structure and ground state.", "The gap in r²SCAN is typically 20 to 30% too narrow, by our tests.", "With spin–orbit coupling a gap in r²SCAN is usually too narrow, so it needn't be nearer the real one than the gap without."], "structure": {"cell": {"a": 5.48, "c": 8.887}, "sites": [["Ba", "1a", 0, 0, 0], ["Ba", "2d", "1/3", "2/3", 0.3592], ["Ir", "2d", "1/3", "2/3", 0.7596], ["H", "6i", 0.1867, 0.8133, 0.6528], ["H", "6i", 0.4733, 0.5267, 0.8716]], "relaxed_in": "r²SCAN", "starting_structure": "a calculated one from the Materials Project"}, "values": {"net_doping_per_cm3": [1e+18, 1e+19, 1e+20, 1e+21], "seebeck_coefficient_microvolt_per_K": {"300 K": [-614, -418, -238, -88], "600 K": [-716, -518, -322, -134], "900 K": [-753, -554, -356, -160]}, "seebeck_coefficient_with_scattering_by_density_of_states_microvolt_per_K": {"300 K": [-507, -311, -135, -64], "600 K": [-642, -445, -255, -113], "900 K": [-716, -518, -324, -155]}, "seebeck_coefficient_by_axis_microvolt_per_K": {"a": {"300 K": [-614, -418, -239, -89], "600 K": [-718, -520, -324, -137], "900 K": [-755, -557, -359, -163]}, "c": {"300 K": [-614, -418, -238, -87], "600 K": [-713, -515, -319, -129], "900 K": [-748, -549, -351, -153]}}, "conductivity_over_relaxation_time_1e18_per_ohm_m_s": {"300 K": [0.025, 0.25, 2.4, 20], "600 K": [0.021, 0.21, 2.0, 18], "900 K": [0.018, 0.18, 1.8, 16]}, "conductivity_over_relaxation_time_by_axis_1e18_per_ohm_m_s": {"a": {"300 K": [0.025, 0.25, 2.4, 21], "600 K": [0.021, 0.21, 2.1, 19], "900 K": [0.019, 0.19, 1.9, 17]}, "c": {"300 K": [0.024, 0.24, 2.3, 20], "600 K": [0.02, 0.2, 1.9, 17], "900 K": [0.017, 0.17, 1.7, 15]}}, "fermi_level_above_the_conduction_band_bottom_eV": {"300 K": [-0.11, -0.05, 0.02, 0.12], "600 K": [-0.29, -0.17, -0.05, 0.1], "900 K": [-0.5, -0.32, -0.14, 0.07]}, "conductivity_mass_in_electron_masses": {"300 K": [1.1, 1.1, 1.2, 1.4], "600 K": [1.4, 1.4, 1.4, 1.5], "900 K": [1.6, 1.6, 1.6, 1.7]}, "seebeck_mass_in_electron_masses": {"300 K": [2.5, 2.6, 2.9, 3.1], "600 K": [2.8, 2.8, 2.8, 2.6], "900 K": [2.5, 2.5, 2.5, 2.2]}, "highest_power_factor_over_relaxation_time_1e10_W_per_m_K2_s": {"300 K": 19, "600 K": 35, "900 K": 43}, "doping_at_that_power_factor_per_cm3": {"300 K": 5e+20, "600 K": 6e+20, "900 K": 8e+20}, "seebeck_coefficient_at_that_power_factor_microvolt_per_K": {"300 K": -138, "600 K": -174, "900 K": -183}, "gap_of_these_bands_eV": 4.09}, "ground_state": {"method": "r²SCAN", "program": "dft", "energy_above_hull_meV_per_atom": 0, "magnetic_order": "none"}, "notes_on_the_results": {"notes": ["The bands are r²SCAN's, corrected by a fit to HSE06's own levels at 37 k-points. Near the edges the fit misses a point that is left out of it by about 3 meV, on average.", "The bands have a gap of 4.09 eV, against a gap of 3.18 eV in r²SCAN with spin–orbit coupling.", "Within 0.3 eV of their bottom, the conduction bands have minima at K (2 valleys) and at M (3 valleys, 0.06 eV higher). Valleys with a barrier of under 15 meV between them count as one. Where two bands cross, the interpolation can make the crossing look like a valley.", "The sums count the calculated bands' states within 1.2 eV of the band edges, with BoltzTraP2's limit on the Fermi function's argument (fd._FD_XMAX) set to 60. For the second set, our script finds the mean squared velocity at each energy in bins of 0.005 meV, on up to eight randomly shifted k-meshes.", "BoltzTraP2 interpolated the bands from 290 k-points that symmetry leaves distinct, and misses further points near the edges by about 1 meV. The crystal's lattice planes lie up to 8.9 Å apart, so each k-point near a band edge was put on a line of 20 across the zone, at right angles to those planes. As a check, the sums were repeated with lines of half as many, and with a Fourier series that is smoother from one line to the next, each time with other random shifts. That changes the given tables of Seebeck coefficients and conductivities by 1% or less, with a coefficient's size taken as at least 86 μV/K and at most 500."]}, "run_times": {"this_property": ["r²SCAN+SOC single point with band energies, 3 runs (17 atoms, 75 k-points): from 7 s (bands at 7 k-points) to 23 s (bands at 90 k-points) on 16 vCPUs (AMD EPYC), summing to 45 s.", "Gaussian-process model of a hybrid's correction to the bands, 3 runs: 1 s each on 4 vCPUs (AMD EPYC), summing to 3 s.", "HSE06+SOC single point with band energies, 2 runs (17 atoms, 36 k-points, light settings): 1.7 min (bands at 12 k-points) and 1.9 min (bands at 18 k-points) on 16 vCPUs (AMD EPYC).", "r²SCAN+SOC single point with band energies, 2 runs (17 atoms, 75 k-points): 28 s (bands at 108 k-points) and 36 s (bands at 107 k-points) on 16 vCPUs (Intel Xeon).", "BoltzTraP2, band interpolation and Boltzmann transport, 3 runs (17 atoms, 13 bands): from 22 s (150 irreducible k-points) to 26 s (290 irreducible k-points) on 4 vCPUs (AMD EPYC), summing to 71 s.", "BoltzTraP2, band interpolation and search for valleys (17 atoms, 13 bands, 81 irreducible k-points): 2 s on 4 vCPUs (AMD EPYC).", "Together these used 92 vCPU-minutes."]}}